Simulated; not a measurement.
{"formula": "Sr2ZnZrS5", "space_group": "Cmc2_1", "property": "Seebeck coefficient against doping and temperature", "of": {"carriers": "holes"}, "method": {"name": "Boltzmann equation at a constant relaxation time, on r²SCAN's bands with spin–orbit coupling", "program": "The DFT code and BoltzTraP2 26.3.1", "known_error": "In our only tests with gaps over 1 eV in r²SCAN, on three oxides and TiCoSb, whose gaps reach 2.2 eV, it fell short of all 14 measured coefficients, typically by a third. Our checks add no k-points between the lines that a note describes, so a value can occasionally be off by several times what they show, above all where many bands cross near an edge, as in a supercell."}, "notes": ["Each mass is that of one parabolic band with as many holes and the same conductivity or Seebeck coefficient.", "The values without an axis are for grains of all orientations side by side.", "While one sign of carrier conducts, the coefficient depends on how the relaxation time changes with energy, and not on its length. The second set of values has scattering in proportion to the density of states, which in doped crystals missed measurements by more, nearly always falling short, and sometimes had the wrong sign.", "The highest power factor is sought among the dopings of 10¹⁷ to 10²¹ per cm³ that give the coefficient the carriers' own sign, and leave the Fermi level within 0.5 eV of the gap.", "Doping only moves the Fermi level in the static crystal's bands, which is crude at 10²¹ per cm³. Phonon drag and polarons are left out, and whether the crystal can be so doped or so heated isn't calculated.", "The remaining notes are on the crystal's structure and ground state.", "The gap in r²SCAN is typically 20 to 30% too narrow, by our tests."], "caution": "Some of these results are doubtful; see the notes after them.", "values": {"net_doping_per_cm3": [1e+18, 1e+19, 1e+20, 1e+21], "seebeck_coefficient_microvolt_per_K": {"300 K": [513, 320, 160, 51], "600 K": [641, 443, 255, 102], "900 K": [671, 509, 315, 143]}, "seebeck_coefficient_with_scattering_by_density_of_states_microvolt_per_K": {"300 K": [430, 236, 77, -1], "600 K": [543, 346, 161, 30], "900 K": [550, 416, 224, 65]}, "seebeck_coefficient_by_axis_microvolt_per_K": {"a": {"300 K": [552, 358, 189, 65], "600 K": [673, 476, 284, 120], "900 K": [672, 536, 341, 162]}, "b": {"300 K": [516, 321, 151, 24], "600 K": [618, 421, 230, 69], "900 K": [675, 478, 283, 109]}, "c": {"300 K": [488, 294, 138, null], "600 K": [618, 421, 235, null], "900 K": [668, 488, 295, null]}}, "conductivity_over_relaxation_time_1e18_per_ohm_m_s": {"300 K": [0.027, 0.26, 2.4, 16], "600 K": [0.02, 0.2, 1.9, 14], "900 K": [0.016, 0.16, 1.5, 12]}, "conductivity_over_relaxation_time_by_axis_1e18_per_ohm_m_s": {"a": {"300 K": [0.025, 0.25, 2.6, 25], "600 K": [0.025, 0.25, 2.5, 22], "900 K": [0.023, 0.22, 2.2, 19]}, "b": {"300 K": [0.017, 0.17, 1.5, 7.4], "600 K": [0.012, 0.12, 1.1, 6.1], "900 K": [0.008, 0.078, 0.75, 5.0]}, "c": {"300 K": [0.039, 0.38, 2.9, 17], "600 K": [0.024, 0.24, 2.2, 14], "900 K": [0.017, 0.17, 1.6, null]}}, "undoped_seebeck_coefficient_microvolt_per_K": {"600 K": -393, "900 K": -330}, "undoped_seebeck_coefficient_with_scattering_by_density_of_states_microvolt_per_K": {"600 K": -565, "900 K": -523}, "undoped_seebeck_coefficient_by_axis_microvolt_per_K": {"a": {"600 K": -704, "900 K": -501}, "b": {"600 K": 1004, "900 K": 748}, "c": {"600 K": null, "900 K": null}}, "undoped_conductivity_over_relaxation_time_1e18_per_ohm_m_s": {"600 K": 5.6e-05, "900 K": 0.005}, "undoped_conductivity_over_relaxation_time_by_axis_1e18_per_ohm_m_s": {"a": {"600 K": 0.00011, "900 K": 0.011}, "b": {"600 K": 1.2e-05, "900 K": 0.0008}, "c": {"600 K": 4.3e-05, "900 K": 0.0034}}, "undoped_carriers_of_each_sign_per_cm3": {"600 K": 910000000000000.0, "900 K": 9.3e+16}, "fermi_level_below_the_valence_band_top_eV": {"300 K": [-0.09, -0.02, 0.05, 0.2], "600 K": [-0.25, -0.13, 0.0, 0.17], "900 K": [-0.44, -0.26, -0.08, 0.14]}, "conductivity_mass_in_electron_masses": {"300 K": [1.1, 1.1, 1.2, 1.7], "600 K": [1.4, 1.4, 1.5, 2.0], "900 K": [1.8, 1.8, 1.9, 2.4]}, "seebeck_mass_in_electron_masses": {"300 K": [1.2, 1.2, 1.4, 1.7], "600 K": [1.6, 1.6, 1.6, 1.8], "900 K": [1.8, 1.8, 1.8, 1.9]}, "highest_power_factor_over_relaxation_time_1e10_W_per_m_K2_s": {"300 K": 7.1, "600 K": 17, "900 K": 25}, "doping_at_that_power_factor_per_cm3": {"300 K": 3e+20, "600 K": 4e+20, "900 K": 7e+20}, "seebeck_coefficient_at_that_power_factor_microvolt_per_K": {"300 K": 108, "600 K": 152, "900 K": 166}, "gap_of_these_bands_eV": 1.2}, "structure": {"cell": {"a": 3.896, "b": 17.251, "c": 12.275}, "sites": [["Sr", "4a", 0, 0.1079, 0], ["Sr", "4a", 0, 0.1251, 0.371], ["Zn", "4a", 0, 0.4451, 0.237], ["Zr", "4a", 0, 0.2106, 0.6656], ["S", "4a", 0, 0.0595, 0.6343], ["S", "4a", 0, 0.2851, 0.0246], ["S", "4a", 0, 0.3045, 0.3075], ["S", "4a", 0, 0.3546, 0.6798], ["S", "4a", 0, 0.4999, 0.4029]], "relaxed_in": "r²SCAN", "starting_structure": "a calculated one from the Alexandria database"}, "ground_state": {"method": "r²SCAN", "program": "dft", "energy_above_hull_meV_per_atom": 20, "magnetic_order": "none"}, "notes_on_the_results": {"notes": ["The undoped crystal's own electrons and holes change the coefficient by 10 μV/K or more up to 10¹⁸ per cm³ at 900 K, and the second set's often at heavier doping and lower temperature too. Those values hang on the gap, and on giving electrons and holes the same relaxation time. r²SCAN usually makes a gap too narrow. HSE06 gives these bands a gap of 1.73 eV.", "The bands have a gap of 1.20 eV, against a gap of 1.21 eV without spin–orbit coupling.", "The sums count the calculated bands' states within 1.2 eV of the band edges, with BoltzTraP2's limit on the Fermi function's argument (fd._FD_XMAX) set to 60. For the second set, our script finds the mean squared velocity at each energy in bins of 0.005 meV, on up to eight randomly shifted k-meshes.", "BoltzTraP2 interpolated the bands from 252 k-points that symmetry leaves distinct, and misses further points near the edges by about 1 meV. The crystal's lattice planes lie up to 12.3 Å apart, so each k-point near a band edge was put on a line of 12 across the zone, at right angles to those planes. As a check, the sums were repeated with lines of half as many, and with a Fourier series that is smoother from one line to the next, each time with other random shifts. That changes the given tables of Seebeck coefficients and conductivities by 5% or less, with a coefficient's size taken as at least 86 μV/K and at most 500. Any that it changes by over 5%, or doesn't give, is null, as is an axis's coefficient wherever its conductivity is. So is any mass or power factor that rests on one, or itself changes by over 10%, or whose best doping isn't settled.", "The undoped values hang on the gap, and the coefficient above all on the assumption that electrons and holes have the same relaxation time. At 600 and 900 K they hold only for a perfect crystal, since a real one's defects can outnumber so few carriers. At 300 K so few carriers cross the gap that they aren't given."]}, "run_times": {"this_property": ["r²SCAN+SOC single point with band energies, 3 runs (18 atoms, 24 k-points): from 43 s (bands at 70 k-points) to 2.7 min (bands at 80 k-points) on 16 vCPUs, summing to 5.1 min.", "r²SCAN+SOC single point with band energies (18 atoms, 24 k-points, bands at 112 k-points): 4.4 min on 16 vCPUs (Intel Xeon).", "BoltzTraP2, band interpolation and Boltzmann transport, 3 runs (18 atoms, 26 bands): from 24 s (252 irreducible k-points) to 33 s (195 irreducible k-points) on 4 vCPUs (AMD EPYC), summing to 90 s.", "Together these used 2.6 vCPU-hours."]}}